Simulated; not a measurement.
{"subject": "Segregation of Ta to the coincidence interface of Rh(111) with Ta-terminated WC-type TaN(0001)", "series": ["Guests at the coincidence interface of Rh(111) with Ta-terminated WC-type TaN(0001), in which the guest changes", "Ta at the interfaces of Rh (fcc), in which the other material or the faces that meet changes"], "method": "Plane-wave PAW r²SCAN, at a cutoff of 510 eV, with no spin–orbit coupling, zero-point energy or entropy. The periodic cell has 187 sites and one guest for every 1.00 nm² of the interface, 10.7 Å from its images. Its size is fixed, and its second interface, whose atoms are held, is 13.3 Å away across the Rh. The learned potential PET-MAD proposed forms at the interface from 27 starts. r²SCAN relaxed 7 of those forms, mostly the likeliest to be lowest. The perfect crystal, in a cell of 108 sites, was searched likewise. The starts had the guest both on sites and in holes, and an atom that it replaces goes to the perfect crystal. A guest beside a vacancy wasn't tried, and a large one may lie lower there. Nor was it tried on the sites of the TaN or inside that, where it may lie lower. Relaxations ran to 0.015 eV/Å, looser than the program's default, on 4 k-points with a Gaussian smearing of 0.25 eV. Each energy is a single point on 25 k-points, at a smearing of 0.15 eV, with a search for lower electronic states, extrapolated to no smearing. In those the program solves a few k-points and interpolates to the rest, which isn't its default, and the search's trials take a coarser mesh. The other cells' meshes are about as dense. The other methods are such single points on r²SCAN's lowest structures, scaled to their own volume of Rh: PBEsol (480 eV, lengths × 0.9943) and RPBE (480 eV, lengths × 1.0142). Neighbours are an element's atoms up to 1.25 times as far as its nearest. A segregation energy is a form's energy less that of the guest's lowest form in the perfect crystal, so a negative one means that the interface binds it. Whether the guest would dissolve or precipitate isn't tested.", "known_errors": "In our tests on 6 cases at interfaces, twice the area moved the lowest segregation energy by 0.04 eV on average (8% of the mean size, and at most 0.11 eV), and the change in the work of separation by 0.07 eV on average (8% of the mean size, and at most 0.18 eV). Harder searches on other potentials found a form over 0.05 eV lower, in the bulk or at the interface, in none of 20 random cases, and on the faces in 4 of 20. None of those tests had a compound wire or SiO2. ", "lab_check": "Too few measurements could be compared to pass or fail our segregation energies at interfaces. Against the only one, a loosely measured enthalpy at Al's interface with Al₂O₃, r²SCAN bound the guest too weakly, by 57% of the measured size.", "clean_interface": {"method": "r²SCAN", "surface_cells_of_wire_and_partner": [16, 13], "angle_between_their_shortest_lattice_vectors_deg": 13.9, "wire_strain_percent": 0, "partner_principal_strains_percent": [1.5, 1.5], "wire_thickness_A": 13.3, "partner_thickness_A": 10.9, "wire_atoms_in_a_full_layer": 16, "wire_atoms_added_at_the_interface": 0, "wires_outer_layers": [{"atoms": 16, "spacing_from_the_partners_first_layer_A": 2.23}], "pairs_across_the_interface": {"Rh-N": {"shortest_A": 3.6}, "Rh-Ta": {"shortest_A": 2.46, "within_3.74_A": {"pairs_per_nm2": 54.0, "mean_A": 2.97}}}, "work_of_separation_J_m2": 5.8, "work_of_parting_one_layer_within_the_wire_J_m2": 3.48, "found_by": "learned potentials' searches over translations and the number of the wire's atoms, with the lowest forms relaxed in r²SCAN. The orientation and termination were chosen, and the interface was kept sharp."}, "in_the_perfect_crystal": [{"form": "in place of Rh", "r²SCAN": {"site_without_the_guest": {"neighbours": "12 Rh at a mean 2.69 Å", "Voronoi_volume_A3": 13.7}, "guest_to_neighbours_A": {"Rh": [2.69, 2.69, 2.69, 2.69, 2.69, 2.69, 2.69, 2.69, 2.69, 2.69, 2.69, 2.69]}, "guest_Voronoi_volume_A3": 13.7, "largest_move_of_the_host_A": 0.03, "guest_Bader_charge_e": 1.62, "guest_Hirshfeld_moment_muB": 0.0}, "PBEsol": {"guest_Hirshfeld_moment_muB": 0.0}, "RPBE": {"guest_Hirshfeld_moment_muB": 0.0}}], "at_the_interface": [{"form": "in place of Rh, 3.4 Å from the plane", "such_places_per_nm2": 1.0, "r²SCAN": {"site_without_the_guest": {"neighbours": "12 Rh at a mean 2.70 Å", "Voronoi_volume_A3": 13.9}, "guest_to_neighbours_A": {"Rh": [2.66, 2.67, 2.67, 2.68, 2.68, 2.68, 2.7, 2.71, 2.71, 2.75, 2.75, 2.75]}, "guest_Voronoi_volume_A3": 13.9, "largest_move_of_the_host_A": 0.04, "guest_Bader_charge_e": 1.59, "guest_Hirshfeld_moment_muB": 0.0, "segregation_energy_eV": 0.2}, "PBEsol": {"guest_Hirshfeld_moment_muB": 0.0}, "RPBE": {"guest_Hirshfeld_moment_muB": 0.0}}, {"form": "in place of Rh, 3.3 Å from the plane", "such_places_per_nm2": 3.0, "r²SCAN": {"site_without_the_guest": {"neighbours": "12 Rh at a mean 2.71 Å", "Voronoi_volume_A3": 14.1}, "guest_to_neighbours_A": {"Rh": [2.64, 2.66, 2.68, 2.69, 2.69, 2.71, 2.71, 2.72, 2.73, 2.74, 2.77, 2.81]}, "guest_Voronoi_volume_A3": 14.1, "largest_move_of_the_host_A": 0.04, "guest_Bader_charge_e": 1.58, "guest_Hirshfeld_moment_muB": 0.0, "segregation_energy_eV": 0.24}}, {"form": "in place of Rh, 3.4 Å from the plane", "such_places_per_nm2": 3.0, "r²SCAN": {"site_without_the_guest": {"neighbours": "12 Rh at a mean 2.70 Å", "Voronoi_volume_A3": 13.9}, "guest_to_neighbours_A": {"Rh": [2.65, 2.66, 2.66, 2.67, 2.68, 2.69, 2.69, 2.71, 2.72, 2.73, 2.75, 2.84]}, "guest_Voronoi_volume_A3": 14.0, "largest_move_of_the_host_A": 0.07, "guest_Bader_charge_e": 1.59, "guest_Hirshfeld_moment_muB": 0.0, "segregation_energy_eV": 0.25}}, {"form": "in place of Rh, 3.4 Å from the plane", "such_places_per_nm2": 3.0, "r²SCAN": {"site_without_the_guest": {"neighbours": "12 Rh at a mean 2.71 Å", "Voronoi_volume_A3": 14.0}, "guest_to_neighbours_A": {"Rh": [2.64, 2.66, 2.67, 2.68, 2.68, 2.69, 2.69, 2.7, 2.72, 2.72, 2.78, 2.84]}, "guest_Voronoi_volume_A3": 14.0, "largest_move_of_the_host_A": 0.04, "guest_Bader_charge_e": 1.59, "guest_Hirshfeld_moment_muB": 0.0, "segregation_energy_eV": 0.26}}, {"form": "in place of Rh, 3.4 Å from the plane", "such_places_per_nm2": 3.0, "r²SCAN": {"site_without_the_guest": {"neighbours": "12 Rh at a mean 2.71 Å", "Voronoi_volume_A3": 14.0}, "guest_to_neighbours_A": {"Rh": [2.66, 2.67, 2.67, 2.67, 2.67, 2.68, 2.72, 2.72, 2.73, 2.73, 2.74, 2.8]}, "guest_Voronoi_volume_A3": 14.0, "largest_move_of_the_host_A": 0.06, "guest_Bader_charge_e": 1.59, "guest_Hirshfeld_moment_muB": 0.0, "segregation_energy_eV": 0.29}}, {"form": "in place of Rh, 3.4 Å from the plane (the tightest site)", "such_places_per_nm2": 3.0, "r²SCAN": {"site_without_the_guest": {"neighbours": "12 Rh at a mean 2.69 Å", "Voronoi_volume_A3": 13.7}, "guest_to_neighbours_A": {"Rh": [2.63, 2.63, 2.66, 2.66, 2.68, 2.69, 2.69, 2.71, 2.71, 2.73, 2.74, 2.76]}, "guest_Voronoi_volume_A3": 13.8, "largest_move_of_the_host_A": 0.05, "guest_Bader_charge_e": 1.59, "guest_Hirshfeld_moment_muB": 0.0, "segregation_energy_eV": 0.37}}, {"form": "in place of Rh, 1.1 Å from the plane (the roomiest site)", "such_places_per_nm2": 3.0, "r²SCAN": {"site_without_the_guest": {"neighbours": "2 Ta at a mean 2.77 Å and 9 Rh at a mean 2.71 Å", "Voronoi_volume_A3": 14.5}, "guest_to_neighbours_A": {"Rh": [2.52, 2.59, 2.6, 2.63, 2.64, 2.65, 2.71, 2.75, 2.89], "Ta": [2.76, 3.2, 3.27]}, "guest_Voronoi_volume_A3": 14.5, "largest_move_of_the_host_A": 0.2, "guest_Bader_charge_e": 1.34, "guest_Hirshfeld_moment_muB": 0.0, "segregation_energy_eV": 1.39}}], "lowest_form": {"segregation_energy_eV": {"r²SCAN": 0.2, "PBEsol": 0.14, "RPBE": 0.16}, "agreement": "The methods agree on the sign. In r²SCAN, PBEsol and RPBE the guest prefers the bulk. They span 0.06 eV, or 30% of the largest."}, "cohesion": {"method": "The cell is parted between its two materials by 13 Å of vacuum, with a dipole correction, and relaxed. The change in the work of separation is the guest's energy on the faces less that in its lowest form at the interface (Rice and Wang's measure), so a positive one strengthens it and a negative one embrittles it. This is ideal brittle parting, with no plasticity, and it matters only as far as the guest gathers there. r²SCAN relaxed 2 of the potential's forms on the faces. The two materials stay joined at the cell's second interface.", "lab_check": "This sort missed its lab check, of the sign of a guest's effect on adhesion. With the guest in the lowest form that counted on either face, r²SCAN (in some cases r²SCAN+rVV10) had the right sign in 12 of 13 cases where it lowers a measured adhesion, and in 6 of 11 where it raises one (3 of 11 before we found values on oxides' faces unsound, and stopped counting them). With the guest kept on the wire's face those were 9 of 13 and 9 of 11. Most of the measurements are loose, and a bare face can be far more reactive than a real one.", "doubts": ["Some of these results are doubtful; see the notes after them."], "with_the_guest_on_the_face_of_the_wire": {"form": "in place of Rh, 2.1 Å beneath the outermost plane of the face of Rh", "r²SCAN": {"site_without_the_guest": {"neighbours": "12 Rh at a mean 2.68 Å", "Voronoi_volume_A3": 13.6}, "guest_to_neighbours_A": {"Rh": [2.62, 2.62, 2.62, 2.68, 2.68, 2.68, 2.68, 2.68, 2.68, 2.75, 2.75, 2.75]}, "guest_Voronoi_volume_A3": 13.6, "largest_move_of_the_host_A": 0.05, "guest_Bader_charge_e": 1.65, "guest_Hirshfeld_moment_muB": 0.02, "change_in_work_function_eV": -0.04, "segregation_energy_eV": -0.31}, "PBEsol": {"guest_Hirshfeld_moment_muB": 0.0}, "RPBE": {"guest_Hirshfeld_moment_muB": 0.0}, "change_in_work_of_separation_eV_per_guest": {"r²SCAN": -0.5, "PBEsol": -0.42, "RPBE": -0.43}}, "with_the_guest_on_the_face_of_the_other_material": {"form": "added, 2.0 Å beyond the outermost plane of the face of TaN", "r²SCAN": {"guest_to_neighbours_A": {"Ta": [2.68, 2.68, 2.68]}, "largest_move_of_the_host_A": 0.04, "guest_Bader_charge_e": -0.33, "guest_Hirshfeld_moment_muB": 1.44, "change_in_work_function_eV": -0.86}, "PBEsol": {"guest_Hirshfeld_moment_muB": 0.9}, "RPBE": {"guest_Hirshfeld_moment_muB": 1.15}}, "notes_on_the_results": {"doubts": ["In r²SCAN, on the faces, the cell without the guest is magnetic, which may be an artefact.", "The clean Rh parts more easily within itself, so this isn't where the joint would break, and its own atoms may also gain by staying on the other face."]}}, "structure": {"about": "The lowest form at the interface, relaxed in r²SCAN, in Å, from the guest outwards. The interface is normal to z.", "cell": [[10.749, 0.0, 0.0], [-5.375, 9.309, 0.0], [-5.375, 3.103, 24.189]], "atoms": "Ta 0.00 0.00 0.00; Rh 2.66 0.04 -0.03; Rh -1.29 -2.33 -0.03; Rh -1.37 2.29 -0.03; Rh -2.68 -0.04 -0.05; Rh 1.30 2.34 -0.05; Rh 1.38 -2.30 -0.05; Rh 1.33 0.78 -2.22; Rh 0.01 -1.54 -2.22; Rh -1.34 0.76 -2.22; Rh 1.36 -0.75 2.26; Rh -1.33 -0.81 2.26; Rh -0.03 1.55 2.26; Rh -0.02 3.12 -2.22; Rh 2.71 -1.54 -2.22; Rh -2.69 -1.58 -2.22; Rh 0.14 -3.13 2.20; Rh -2.78 1.45 2.20; Rh 2.65 1.69 2.20; Ta 0.00 0.00 4.44; Rh -1.28 3.81 2.26; Rh -2.66 -3.01 2.25; Rh 3.94 -0.79 2.26; Rh 3.99 2.36 -0.11; Rh 0.05 -4.64 -0.11; Rh -4.04 2.27 -0.11; Rh -4.03 -2.32 0.00; Rh 4.03 -2.32 0.00; Rh 0.00 4.65 0.00; Rh -1.35 -0.78 -4.39; Rh 1.35 -0.78 -4.39; Rh 0.00 1.56 -4.39; Rh 2.67 3.11 -2.26; Rh 1.36 -3.87 -2.26; Rh -4.03 0.76 -2.26; Rh -2.69 3.10 -2.26; Rh 4.03 0.78 -2.26; Rh -1.34 -3.88 -2.26; Rh 1.43 4.00 2.27; Rh -4.18 -0.76 2.27; Rh 2.75 -3.24 2.27; Rh -2.68 -4.62 -0.05; Rh 5.34 -0.01 -0.05; Rh -2.66 4.63 -0.05; Ta 0.79 2.87 4.46; Ta 2.09 -2.12 4.46; Ta -2.88 -0.75 4.46; Ta 2.95 0.67 4.44; Ta -2.06 2.22 4.44; Ta -0.89 -2.90 4.44; Rh -2.69 1.58 -4.45; Rh -0.02 -3.12 -4.45; Rh 2.72 1.54 -4.45; Rh -3.99 3.78 2.05; Rh 4.04 -3.87 -2.21; Rh 5.38 -1.56 -2.21; Rh 1.34 3.87 -4.43; Rh -4.02 -0.78 -4.43; Rh 2.69 -3.10 -4.43; Rh -1.34 3.90 -4.43; Rh -2.71 -3.11 -4.43; Rh 4.05 -0.79 -4.43; Rh -5.48 1.57 2.05; N 1.25 1.18 5.90; N -1.65 0.49 5.90; N 0.40 -1.68 5.90; Rh 0.00 0.00 -6.52; Rh -5.37 3.10 -2.27; Rh 5.38 -3.10 2.35; Ta -4.88 1.41 4.43; N -0.82 3.36 5.94; N 3.32 -0.97 5.94; N -2.50 -2.40 5.94; Ta -1.25 5.07 4.48; Ta 5.02 -1.45 4.48; Ta -3.76 -3.62 4.48; Rh -2.66 0.05 -6.60; Rh 1.29 -2.34 -6.60; Rh 1.38 2.28 -6.60; Rh -5.36 1.55 -4.44; Rh -1.33 2.39 -6.59; Rh 2.74 -0.04 -6.59; Rh -1.40 -2.35 -6.59; Rh -4.03 3.89 -4.44; Ta 0.00 0.00 7.32; N -3.71 2.65 5.90; N 2.05 4.04 5.94; N -4.53 -0.25 5.93; N 2.47 -3.80 5.93; Ta -4.16 4.37 4.43; Rh 5.38 -3.10 -4.44; Ta 0.83 2.86 7.33; Ta -2.07 2.16 7.33; Ta -2.89 -0.71 7.33; Ta 2.90 0.71 7.33; Ta 2.06 -2.15 7.33; Ta -0.84 -2.87 7.33; Rh -6.65 3.97 2.05; Rh 6.71 -3.88 -2.21; Rh 4.03 -2.34 -6.64; Rh -4.02 2.36 -6.64; Rh -0.03 -4.67 -6.64; Rh 4.06 2.30 -6.64; Rh 2.66 -4.63 -6.63; Rh 5.42 0.01 -6.63; N 5.37 -3.10 5.96; Rh -1.24 0.86 -8.72; Rh 1.37 0.64 -8.72; Rh -0.13 -1.51 -8.72; N 1.24 1.19 8.77; N -1.65 0.48 8.77; N 0.41 -1.67 8.77; Rh -6.73 3.87 -4.44; Ta -4.95 1.43 7.33; Ta -1.24 5.01 7.34; Ta 4.97 -1.43 7.34; Ta -3.72 -3.59 7.34; N -6.60 1.89 5.90; Ta -7.09 3.52 4.43; Rh 0.14 3.11 -8.86; Rh 2.63 -1.68 -8.86; Rh -2.76 -1.44 -8.86; N -0.83 3.34 8.77; N 3.31 -0.96 8.77; N -2.48 -2.39 8.77; Ta -4.14 4.30 7.33; N -5.81 4.77 5.90; Rh 6.71 -2.32 -6.64; Rh 5.39 -4.66 -6.64; Rh 2.72 2.92 -8.93; Rh -3.89 0.89 -8.93; Rh 1.17 -3.82 -8.93; Rh -2.62 3.23 -8.91; Rh 4.11 0.65 -8.91; Rh -1.49 -3.89 -8.91; N -4.54 -0.23 8.77; N -3.72 2.63 8.77; Ta 0.00 0.00 10.21; Rh 5.36 -1.60 -8.92; Rh 4.08 -3.87 -8.92; Ta 0.83 2.86 10.21; Ta -2.89 -0.71 10.21; Ta 2.06 -2.15 10.21; Ta -2.07 2.16 10.21; Ta 2.90 0.71 10.21; Ta -0.84 -2.87 10.21; N 5.37 -3.11 8.77; N -2.91 5.49 8.77; Ta -7.03 3.57 7.33; Rh -5.37 3.10 -8.98; N -6.61 1.90 8.77; Ta 1.22 1.28 -11.09; Ta -1.72 0.42 -11.09; Ta 0.50 -1.70 -11.09; Ta -1.24 5.01 10.20; Ta -4.95 1.43 10.21; Rh 8.06 -4.70 -6.63; N -5.79 4.77 8.77; Ta 3.32 -0.88 -11.10; N 1.25 1.18 11.63; N -1.65 0.49 11.63; N 0.40 -1.68 11.63; Rh 6.69 -3.85 -8.92; Ta -5.78 -1.43 10.20; Ta -4.14 4.30 10.21; Ta 2.51 -3.86 -11.10; Ta -3.77 2.58 -11.12; Ta 4.12 1.97 -11.12; Ta -0.36 -4.56 -11.12; N -0.82 3.36 11.60; N 3.32 -0.97 11.60; N -2.50 -2.40 11.60; N -4.52 -0.25 11.61; N -3.71 2.65 11.64; Ta 6.16 -0.25 -11.10; Ta 5.38 -3.11 -11.12; Ta -7.03 3.57 10.21; N -8.68 4.04 8.77; N 5.37 -3.11 11.58; N -2.90 5.51 11.61; Ta 4.48 -6.00 -11.10; N -6.59 1.89 11.64; N -5.82 4.76 11.64; Ta 8.33 -2.44 -11.10; Ta 7.46 -5.21 -11.10; Ta -9.10 5.72 10.20; N -8.70 4.04 11.61"}, "run_times": ["relaxations with the learned potential PET-MAD, which propose the guest's sites, 3 runs (108 to 187 atoms): 176 to 227 s each on 16 vCPUs (AMD EPYC).", "r²SCAN relaxation, 4 runs (108 to 109 atoms): 135 to 762 s each on 8 vCPUs (AMD EPYC, Intel Xeon).", "r²SCAN single point, with a search for lower electronic states, in the DFT code, 3 runs (108 to 187 atoms): 35 to 117 s each on one H200.", "r²SCAN single point, with a search for lower electronic states, in the DFT code, 8 runs (108 to 187 atoms): 391 to 4,400 s each on 16 vCPUs (AMD EPYC, Intel Xeon).", "PBEsol stresses of the perfect crystal, for its lattice, in the DFT code (1 atoms): 6 s on 16 vCPUs (AMD EPYC).", "PBEsol single point, with a search for lower electronic states, in the DFT code, 2 runs (108 to 187 atoms): 143 to 987 s each on 16 vCPUs (Intel Xeon).", "PBEsol single point, with a search for lower electronic states, in the DFT code, 3 runs (108 to 188 atoms): 25 to 61 s each on one H100.", "RPBE stresses of the perfect crystal, for its lattice, in the DFT code (1 atoms): 5 s on 16 vCPUs (AMD EPYC).", "RPBE single point, with a search for lower electronic states, in the DFT code, 2 runs (108 to 187 atoms): 730 to 1,039 s each on 16 vCPUs (Intel Xeon).", "RPBE single point, with a search for lower electronic states, in the DFT code, 3 runs (108 to 187 atoms): 24 to 68 s each on one H200.", "r²SCAN relaxation, 2 runs (187 atoms): 17 to 68 s each on one H200.", "r²SCAN relaxation, 8 runs (187 atoms): 357 to 2,006 s each on 16 vCPUs (AMD EPYC, AMD EPYC 9755, Intel Xeon).", "PBEsol single point, with a search for lower electronic states, in the DFT code, 2 runs (187 atoms): 43 to 46 s each on one H200.", "r²SCAN relaxation, 3 runs (187 to 188 atoms): 78 to 113 s each on one H100.", "r²SCAN single point, with a search for lower electronic states, in the DFT code, 2 runs (187 to 188 atoms): 147 to 217 s each on one H100.", "RPBE single point, with a search for lower electronic states, in the DFT code, 2 runs (187 to 188 atoms): 73 to 89 s each on one H100."]}